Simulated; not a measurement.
{"formula": "ThI2Cl2", "space_group": "C2/m", "property": "effective masses", "method": {"name": "r²SCAN+rVV10 without spin–orbit coupling or phonons, as the bare bands' conductivity masses, averaged over each edge's carriers at 300 K", "program": "The DFT code and BoltzTraP2 26.3.1"}, "notes": ["The layers lie in the ab plane.", "A carrier's mass is the harmonic mean over directions.", "The distance to the next band is the least at one k-point, among the states within 0.1 eV of the edge.", "A density-of-states mass gives the effective density of states at 300 K, and can lie under the conductivity mass where a band isn't parabolic.", "In reality an actinide's 5f bands are much changed by spin–orbit coupling and by correlation, which are left out, so the figures for any edge that is made of them are only a rough guide.", "Coordinates of k are in the reciprocal axes of the conventional cell.", "The remaining notes are on the crystal's structure and ground state.", "The gap of a halide in r²SCAN+rVV10 is typically 25 to 35% too narrow, by our tests.", "With spin–orbit coupling a gap in r²SCAN+rVV10 is usually too narrow, so it needn't be nearer the real one than the gap without."], "caution": "Some of these results are doubtful; see the notes after them.", "values": {"electron_mass_mₑ": 6.4, "electron_masses_by_direction_mₑ": {"at 14° from a": 4.7, "along b": 6.9, "at 14° from the normal to the ab plane": 8.8}, "electron_mass_within_layers_mₑ": 5.7, "electron_density_of_states_mass_mₑ": 5.1, "effective_density_of_conduction_states_at_300_K_per_cm3": 2.9e+20, "conduction_bottom_at": "zone-boundary point k = (1, 0, −0.5)", "distance_to_the_next_conduction_band_eV": 0.17, "hole_mass_mₑ": 2.3, "hole_masses_by_direction_mₑ": {"along b": 1.1, "at 25° from [10−1]": 3.3, "at 4° from [101]": 7.4}, "hole_mass_within_layers_mₑ": 1.9, "hole_density_of_states_mass_mₑ": 2.8, "effective_density_of_valence_states_at_300_K_per_cm3": 1.2e+20, "valence_top_at": "zone-boundary point k = (1, 0, 0)", "distance_to_the_next_valence_band_eV": 0.05}, "structure": {"cell": {"a": 11.375, "b": 8.561, "c": 7.774, "beta": 92.63}, "sites": [["Th", "4i", 0.2036, 0, 0.4343], ["I", "4i", 0.0536, 0, 0.7625], ["I", "4i", 0.3381, 0, 0.1186], ["Cl", "8j", 0.1395, 0.3114, 0.3752]], "relaxed_in": "r²SCAN+rVV10", "starting_structure": "a calculated one, made by putting other elements into a structure from the Materials Project or the Crystallography Open Database and relaxing it with the learned potential PET-OMat"}, "ground_state": {"method": "r²SCAN+rVV10", "program": "dft", "energy_above_hull_meV_per_atom": 29, "magnetic_order": "none"}, "notes_on_the_results": {"on_the_method": {"known_error": "We have no test on bands as narrow as its electrons', whose masses depend strongly on the functional, and whose real carriers often hop as small polarons."}}, "run_times": {"this_property": ["r²SCAN+rVV10 single point with band energies, 5 runs (10 atoms, 24 k-points): from 7 s (bands at 43 k-points) to 17 s (bands at 320 k-points) on 16 vCPUs, summing to 66 s.", "BoltzTraP2, band interpolation and Boltzmann transport (10 atoms, 11 bands, 546 irreducible k-points): 7 s on 4 vCPUs (AMD EPYC).", "Together these used 18 vCPU-minutes."]}}